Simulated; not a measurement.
{"property": "core-level binding energies and their shifts (XPS)", "surface": "bare NiSi(010), in the setting Pnma, whose b is the shortest axis", "species": "O3 (ozone), adsorbed whole. 2 of its O are each bonded to 1 Si of the surface.", "structure_from": "r²SCAN+rVV10 in our DFT code relaxed it, after a search with a learned potential. It's the lowest structure found in which the adsorbate stays whole, but the search also met a lower product of a reaction. In that functional it lies at -5.24 eV from the clean slab and the free adsorbate.", "series": ["Core levels after adsorption of oxidants on bare NiSi(010), in the setting Pnma, whose b is the shortest axis, changing the oxidant", "Core levels after adsorption of O3 on bare silicides and aluminides, changing the compound"], "slab": "The slab was cut from the bulk crystal, with 5 atomic layers. The lowest 2 are held at the bulk's places. Here its cell has 40 Ni, 40 Si and 3 O in all, on 1.13 nm², which makes 0.89 of the added species per nm². This five-layer slab takes a (1×2) distortion of up to 0.5 Å, which is calculated and not a measured one, and an adsorbate can change it. The clean face is metastable, as a rearranged form of a slab of 80 atoms lies about 0.1 eV lower in r²SCAN+rVV10.", "definition": "A binding energy is the energy that takes one electron out of that atom's core shell, with the other electrons relaxed and the nuclei held, as in the main line of an X-ray photoelectron spectrum (XPS). It counts from the Fermi level. For a shift from a gas, the clean face's work function is added. A shift is this line less the other, so that a positive one is a higher binding energy. Its initial-state part is the change in the depth of the shell's Kohn–Sham level without a hole, and its final-state part is the rest, which is negative where the hole is better screened. Satellites, multiplets and vibrations are left out.", "method": "Plane-wave PAW DFT in VASP 6.6.1, in r²SCAN, RPBE and PBEsol, all on that one structure, with a cutoff of 450 eV, real-space projectors, Gaussian smearing of 0.15 eV, a shifted 3×3 mesh, and the Coulomb kernel cut off across the vacuum. The PAW files are Ni, Si_GW and O. Each energy is the difference of two self-consistent total energies, with and without the hole (ΔSCF). The hole is spherical and has no spin, and the rest of the core is frozen. The runs have no spin. The electron goes to the Fermi level. Our own classical correction, for a charge and its mirror image with the calculated dipole, takes out the repulsion of the hole's periodic images. Charges are Bader's, from critic2, and count the hole's own. They're only a rough guide to a shift, since a hole makes its atom's basin swell, and the border between two atoms of one element moves easily. So a species' gain of Bader electrons overstates what the hole draws from the slab, most of all where its atom is bonded to the surface. A bond here is a distance within about 0.4 Å of the sum of two covalent radii.", "scale": "The calculation gives only differences, so each functional is made to match one measured line of each element, which no shift depends on: O 1s at 539.9 eV in H2O gas (as given by Ozaki et al., 2016); Si 2p3/2 at 107.1 eV in SiH4 gas (our estimate from the 107.3 eV that Ozaki et al., 2016 give for Si 2p, which we take for the doublet's centre); Ni 2p3/2 at 852.8 eV from the Fermi level in NiAl (as given by Hsu et al., 1988).", "known_errors": "Our lab check was on faces of metals, clean and with atoms or small molecules. r²SCAN missed 19 measured shifts of the substrate's own top atoms by 0.07 eV on average, or 20% of their mean size (RPBE by 0.06 eV and PBEsol by 0.06 eV), and by 0.1 at most, and had the right sign in 15 of the 15 of 0.2 eV or more. It missed 34 binding energies by 0.20 eV on average, or 0.05% (RPBE by 0.26 eV and PBEsol by 0.27 eV), and by 0.7 at most. In a change of those from one species or surface to another it missed by 0.29 eV, or 23% of the changes' mean size. That met our own marks. It had no case like this one, with such a species on this sort of substrate, so these values' errors may be larger. The scale of Ni is set in a metallic crystal, and carries over to other materials less well. On such scales r²SCAN's binding energies of gases were off from measurements by -0.1 to +0.1 eV for Sn, -1.2 to -0.3 eV for Ti, -1.1 to -0.3 eV for Cr, +0.3 to +0.4 eV for Fe and +0.2 to +0.9 eV for Co (at most 0.3%), and no other element was tested. A distance between such a line and another element's has that error too, and shifts between like compounds should be surer. On the molecules by which we chose the PAW files, r²SCAN's shifts differed on average from those of all-electron PySCF, whose whole core relaxes, by 0.03 eV for O (2%; 8 molecules; 0.05 eV in the final-state part alone), 0.18 eV for Si (7%; 6 molecules; 0.11 eV in the final-state part alone) and 0.08 eV for Ni (8%; 3 molecules; 0.23 eV in the final-state part alone). In tests on Al, Cu or Ru, a line moved by 0.02 eV on average and 0.07 at most with the holes twice as far apart, at the same coverage (6 holes, in PBEsol); by 0.01 eV on average and 0.02 at most with a finer k-mesh (6 holes, in PBEsol); by 0.04 eV on average and 0.14 at most with a cutoff of 600 eV and exact projectors (6 holes, in r²SCAN). At the top of a tall species the holes' distance moved one by 0.11 eV. No thicker slab of a metal was tested. No shift of a surface species from a free molecule was checked against measurements, and such a one also has the error of the face's vacuum level. The lines are for this coverage, and include the field of the species in the other cells. In three PBEsol tests outside metals, a quarter of the coverage moved a line by 0.14 to 0.37 eV, or 14 to 27% of the species' change to the vacuum level. A line also depends on its structure: bonds 0.02 Å shorter moved one molecule's Hf 4f by 0.22 eV.", "substrate": {"about": "Its own lines are of a hole in a supercell of 96 atoms of the bulk crystal, at the slab's calculated lattice. The scales' crystals have lattices of their own, so even a pure metal's line can differ a little from the one that sets its scale.", "binding_energy_eV": {"Ni 2p3/2": {"r²SCAN": 853.74, "RPBE": 853.68, "PBEsol": 853.66}, "Si 2p3/2": {"r²SCAN": 99.57, "RPBE": 99.68, "PBEsol": 99.77}}, "clean_face's_work_function_eV": {"r²SCAN": 4.72, "RPBE": 4.54, "PBEsol": 4.73}, "work_function_with_the_species_in_r²SCAN_eV": 5.2}, "lines": [{"line": "O 1s", "atom": "O1", "which_is": "O in O3, bonded to O, and to Si of the surface", "atoms_like_it_with_itself": 2, "bond_lengths_ang": {"O": [1.47], "surface Si": [1.7]}, "height_over_the_clean_face's_outermost_heavy_atom_ang": 1.6, "binding_energy_eV": {"r²SCAN": 531.35, "RPBE": 531.27, "PBEsol": 531.4}, "shifts": [{"from": "free O3's O bonded to O", "eV": {"r²SCAN": -5.68, "RPBE": -5.77, "PBEsol": -5.64}, "initial-state_part_in_r²SCAN_eV": -1.49, "final-state_part_in_r²SCAN_eV": -4.19}], "in_r²SCAN": {"bader_charge_without_and_with_the_hole_e": [-0.81, -0.56], "species'_gain_of_bader_electrons_with_the_hole": 0.69, "range_of_the_like_atoms'_initial-state_shifts_from_this_one_eV": [0.0, 0.1], "correction_for_the_hole's_images_already_included_eV": 0.0}}, {"line": "O 1s", "atom": "O2", "which_is": "O in O3, bonded to 2 O", "atoms_like_it_with_itself": 1, "bond_lengths_ang": {"O": [1.45, 1.47]}, "height_over_the_clean_face's_outermost_heavy_atom_ang": 1.8, "binding_energy_eV": {"r²SCAN": 532.72, "RPBE": 532.59, "PBEsol": 532.74}, "shifts": [{"from": "free O3's O bonded to 2 O", "eV": {"r²SCAN": -9.86, "RPBE": -9.9, "PBEsol": -9.78}, "initial-state_part_in_r²SCAN_eV": -4.64, "final-state_part_in_r²SCAN_eV": -5.22}], "in_r²SCAN": {"bader_charge_without_and_with_the_hole_e": [-0.07, -0.08], "species'_gain_of_bader_electrons_with_the_hole": 0.9, "correction_for_the_hole's_images_already_included_eV": 0.0}}, {"line": "Si 2p3/2", "atom": "Si3", "which_is": "surface Si bonded to 4 Ni and Si, and to O of the species", "atoms_like_it_with_itself": 2, "bond_lengths_ang": {"Ni": [2.26, 2.35, 2.4, 2.43], "Si": [2.51], "species O": [1.7]}, "height_over_the_clean_face's_outermost_heavy_atom_ang": 0.1, "binding_energy_eV": {"r²SCAN": 99.69, "RPBE": 99.75, "PBEsol": 99.84}, "shifts": [{"from": "the substrate's own line", "eV": {"r²SCAN": 0.12, "RPBE": 0.07, "PBEsol": 0.08}, "initial-state_part_in_r²SCAN_eV": -0.06, "final-state_part_in_r²SCAN_eV": 0.18}], "in_r²SCAN": {"bader_charge_without_and_with_the_hole_e": [1.02, 0.37], "correction_for_the_hole's_images_already_included_eV": 0.0}}], "agreement_of_the_functionals": {"shifts_whose_sign_they_agree_on": 2, "shifts_whose_sign_they_disagree_on": 0, "other_shifts_within_0.1_eV_of_zero_in_one_or_more": 1, "their_mean_span": "0.10 eV, or 2% of the shifts' mean size"}, "clean_face's_top_atoms'_binding_energies_in_r²SCAN_eV": ["Si bonded to 4 Ni and Si, 0.0 Å deep: 98.99", "Si bonded to 5 Ni, 0.0 Å deep: 99.49", "Si bonded to 6 Ni and Si, 1.7 Å deep: 99.35"], "structure": {"about": "In Å, with z along the outward normal. The atoms with lines are numbered, and the rest of the species and the slab's nearest atoms follow.", "cell_ang": [[10.179, 0.0, 0.0], [0.0, 11.095, 0.0], [0.0, 0.0, 19.0]], "atoms": ["O1 0.00 0.00 0.00", "O2 1.46 0.04 0.12", "Si3 1.94 -1.94 -1.56", "O 1.97 -1.32 0.02", "Si -0.47 0.64 -1.51", "Ni 0.29 -3.49 -1.66", "Ni 0.45 -0.95 -3.09", "Ni 2.86 -4.15 -1.76", "Ni 2.97 -0.34 -3.08", "Si 3.88 -2.54 -3.05", "Ni 2.83 2.12 -1.65", "Si 1.30 -4.43 -3.35", "Si 2.05 -1.48 -4.86", "Ni 0.33 2.91 -1.77", "Si 1.33 1.26 -3.08", "Ni -2.19 2.12 -1.65", "Si -1.16 -2.56 -3.09"]}, "run_times": ["the ground state of a slab in VASP, in PBEsol and then RPBE and then r²SCAN (83 atoms): 1,307 s on 16 vCPUs (AMD EPYC).", "a core hole of a slab in VASP, in PBEsol and then RPBE and then r²SCAN, 3 runs (83 atoms): 1,354 to 1,967 s each on 16 vCPUs (AMD EPYC, Intel Xeon)."]}